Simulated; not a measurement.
{"formula": "YIn8", "space_group": "I4/mmm", "property": "electric field gradients and quadrupole couplings", "method": {"name": "r²SCAN", "program": "dft", "known_error": "In our tests on 74 crystals, 83 quadrupole couplings of various elements lay typically 10% from the measured ones, and within 25% four times in five, though small ones can be far off."}, "notes": ["The gradients are for atoms at rest. Vzz is the tensor's principal value of largest size. A coupling is the size of eQVzz/h, for the isotope's tabulated quadrupole moment Q (Stone, IAEA, INDC(NDS)-0833, 2021). A site's number counts its element's sites in the structure's order.", "Spin–orbit coupling is left out, which can move the gradients at and beside In. In our tests it moved some heavy elements' by next to nothing, and Bi's in Bi₂Se₃ by over half."], "caution": "Some of these results are doubtful; see the notes after them.", "structure": {"cell": {"a": 10.042, "c": 4.583}, "sites": [["Y", "2a", 0, 0, 0], ["In", "8h", 0.3301, 0.3301, 0], ["In", "8i", 0.3355, 0, 0]], "relaxed_in": "r²SCAN", "starting_structure": "a calculated one from the Alexandria database"}, "values": {"sites": {"Y": {"Vzz_1e21_V_per_m2": null}, "In1": {"Vzz_1e21_V_per_m2": 6.07, "asymmetry": 0.31, "Vzz_axis": "at right angles to c", "isotope": "115In", "quadrupole_coupling_size_MHz": 113, "highest_NQR_line_MHz": 18.7}, "In2": {"Vzz_1e21_V_per_m2": -4.25, "asymmetry": 0.22, "Vzz_axis": "at right angles to c (along its bonds to In and Y)", "isotope": "115In", "quadrupole_coupling_size_MHz": 79.3, "highest_NQR_line_MHz": 13.2}}}, "ground_state": {"method": "r²SCAN", "program": "dft", "energy_above_hull_meV_per_atom": 81, "magnetic_order": "none"}, "notes_on_the_results": {"notes": ["In 10²¹ V/m², Vzz comes out as +0.08 (asymmetry 0.00) at Y. That isn't given as a value, since it changes much with the k-points.", "At In1, a coarser mesh of k-points changes the gradient by 5%.", "By Löwdin's projections, In1's p orbital along the axis of Vzz holds 0.54 electrons, and the two across it 0.64 each on average; In2's p orbital along the axis of Vzz holds 0.66 electrons, and the two across it 0.59 each on average. These counts move charge from anions to cations, so they compare only between sites with like neighbours, and to about 0.03 electron. In our tests an imbalance of under 0.2 electron followed the gradient poorly."]}, "run_times": {"this_property": ["r²SCAN single point with electric field gradients, 2 runs (9 atoms): 9 s (1,029 k-points) and 15 s (2,187 k-points) on 16 vCPUs (AMD EPYC).", "r²SCAN single point (9 atoms, 375 k-points): 18 s on 4 vCPUs (AMD EPYC).", "Together these used 7.6 vCPU-minutes."]}}